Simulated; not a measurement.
{"formula": "Ta2PtSe6", "space_group": "C2/m", "property": "Bader charges", "method": {"name": "r²SCAN+rVV10, with Bader's analysis of the density", "program": "our DFT code", "known_error": "In our tests on over 100 crystals, our DFT code's and VASP's mean charges of an element differed by 0.01 e in the median, and by about 0.3 e at most, in perchlorates, where our DFT code's match a calculation with all the electrons."}, "notes": ["Sites are numbered by element in the order of the structure's list, and are given only where an element's atoms differ by 0.05 e or more.", "A Bader charge is not an oxidation state: in a salt it's usually smaller, and in an alloy it also counts how the atoms share the space.", "Our own script averages the atoms' charges, and gives any maximum of the density on a bond between two like atoms of a non-metal or metalloid to those atoms.", "Electrons between the atoms, as in an electride, count as an atom's unless the density has a maximum there.", "The values leave out spin–orbit coupling."], "caution": "The crystal's structure or ground state is in some doubt; see the notes after the results.", "values": {"mean_charges_e": {"Pt": 0.19, "Ta": 1.69, "Se": -0.6}, "charges_of_unlike_sites_e": {"Se1": -0.87, "Se2": -0.58, "Se3": -0.33}, "mean_basin_volumes_Å3": {"Pt": 17.2, "Ta": 13.7, "Se": 26.1}}, "structure": {"cell": {"a": 13.836, "b": 3.563, "c": 8.514, "beta": 106.16}, "sites": [["Pt", "2a", 0, 0, 0], ["Ta", "4i", 0.3238, 0, 0.6402], ["Se", "4i", 0.1308, 0, 0.5491], ["Se", "4i", 0.1863, 0, 0.1403], ["Se", "4i", 0.4826, 0, 0.1968]], "relaxed_in": "r²SCAN+rVV10", "starting_structure": "a calculated one from the Alexandria database"}, "ground_state": {"method": "r²SCAN+rVV10", "program": "our DFT code", "energy_above_hull_meV_per_atom": 66, "magnetic_order": "antiferromagnetic"}, "notes_on_the_results": {"notes": ["The remaining notes are on the crystal's structure and ground state.", "The crystal lies 66 meV per atom above another structure of this formula, one built by analogy with a form of Ta₂PdSe₆, in space group C2/m too but with its atoms arranged differently.", "Only some starts reach its moments, and DFT often gives such a metal moments that the real one lacks, so this one's may not be real.", "In its magnetic order, a distortion strains the crystal by up to 0.3% and shifts atoms by up to 0.03 Å, which is averaged out in the structure that is given."]}, "run_times": {"this_property": ["Our DFT code, r²SCAN+rVV10 single point with Bader charges (18 atoms, 240 k-points, spin-polarised): 2.7 min on 16 vCPUs (AMD EPYC)."]}}